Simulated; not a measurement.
{"series": "dissociative adsorption, as the top layers change (reaction: BH₃(g) → BH₂* + H*; crystal: Si; face: (001)-2×1; cover of the other sites: none; site: the two atoms of one dimer)", "what_changes": "the top layers", "about": "These values are gathered from the members' own records, and the series may have further members that aren't given here. A pair of members is compared in the methods that have both. The methods disagree on it if two put it in opposite orders, each by more than any stated margin, and it's otherwise too close to tell if one is within that margin. Signs are counted likewise. A percentage is null where the mean size is within the margin. Agreement between methods doesn't show that they're right.", "quantities": [{"quantity": "the barrier from the lowest earlier minimum on the surface to the saddle, in eV", "methods_and_checks": ["Plane-wave PAW DFT on slabs in the DFT code, with no zero-point terms. A learned potential proposed the structures, r²SCAN+rVV10 converged them, and any other method is a single point on those. This sort of step missed our check against measurements. Against 3 measured activation energies of hydrides' and HCl's sticking on Si(001) and Ge(001), with zero-point terms added and the lowest of our mechanisms for each, r²SCAN+rVV10 was off by 0.33 eV on average (98% of their mean size), and too low in each. On the same structures the error was 0.26 eV (77%) in HSE06-D3(BJ), 0.21 eV (62%) in rev-vdW-DF2, 0.19 eV (57%) in RPBE. An apparent activation energy of sticking is only a rough measure of the saddle's energy from the gas. RPBE has no dispersion term, so can put a state that dispersion binds, as it does a large adsorbed molecule, far too high. The methods' agreement is therefore also counted without it."], "members": [{"member": "the crystal's own, at the two atoms of one dimer (bare Si and bare Si)", "note": "Its own record lists a doubt. In its lowest product a fragment is also bonded to a further atom of the surface, and other members may have missed such a form.", "r²SCAN+rVV10": 0.08, "HSE06-D3(BJ)": 0.08, "rev-vdW-DF2": 0.07, "RPBE": 0.08}, {"member": "with its top layer of Ge, at the two atoms of one dimer (bare Ge and bare Ge)", "note": "In its lowest product a fragment is also bonded to a further atom of the surface, and other members may have missed such a form.", "r²SCAN+rVV10": 0.12, "HSE06-D3(BJ)": 0.13, "rev-vdW-DF2": 0.16, "RPBE": 0.17}, {"member": "with its top three layers of Ge, at the two atoms of one dimer (bare Ge and bare Ge)", "note": "In its lowest product a fragment is also bonded to a further atom of the surface, and other members may have missed such a form.", "r²SCAN+rVV10": 0.13, "HSE06-D3(BJ)": 0.14, "rev-vdW-DF2": 0.19, "RPBE": 0.2}, {"member": "with its top two layers of Ge, at the two atoms of one dimer (bare Ge and bare Ge)", "note": "In its lowest product a fragment is also bonded to a further atom of the surface, and other members may have missed such a form.", "r²SCAN+rVV10": 0.13, "HSE06-D3(BJ)": 0.13, "rev-vdW-DF2": 0.18, "RPBE": 0.2}], "agreement": {"margin": 0.03, "all methods but RPBE": {"on_each_member's_sign": {"agree": 4, "disagree": 0}, "on_each_pair's_order": {"agree": 3, "disagree": 0, "too_close_to_tell": 3}}, "all methods": {"on_each_member's_sign": {"agree": 4, "disagree": 0}, "on_each_pair's_order": {"agree": 3, "disagree": 0, "too_close_to_tell": 3}}, "HSE06-D3(BJ) against r²SCAN+rVV10": {"on_each_member's_sign": {"agree": 4, "disagree": 0}, "on_each_pair's_order": {"agree": 3, "disagree": 0, "too_close_to_tell": 3}, "mean_difference": 0.005, "mean_absolute_difference_as_percent_of_the_mean_size": 4.3, "mean_absolute_difference_in_changes_between_members_as_percent_of_their_mean_size": null}, "rev-vdW-DF2 against r²SCAN+rVV10": {"on_each_member's_sign": {"agree": 4, "disagree": 0}, "on_each_pair's_order": {"agree": 3, "disagree": 0, "too_close_to_tell": 3}, "mean_difference": 0.035, "mean_absolute_difference_as_percent_of_the_mean_size": 34.8, "mean_absolute_difference_in_changes_between_members_as_percent_of_their_mean_size": null}, "RPBE against r²SCAN+rVV10": {"on_each_member's_sign": {"agree": 4, "disagree": 0}, "on_each_pair's_order": {"agree": 3, "disagree": 0, "too_close_to_tell": 3}, "mean_difference": 0.0475, "mean_absolute_difference_as_percent_of_the_mean_size": 41.3, "mean_absolute_difference_in_changes_between_members_as_percent_of_their_mean_size": null}}}, {"quantity": "the largest rise on the whole way from the reactants to the products, any desorption included, in eV", "methods_and_checks": ["Plane-wave PAW DFT on slabs in the DFT code, with no zero-point terms. A learned potential proposed the structures, r²SCAN+rVV10 converged them, and any other method is a single point on those. This sort of step missed our check against measurements. Against 3 measured activation energies of hydrides' and HCl's sticking on Si(001) and Ge(001), with zero-point terms added and the lowest of our mechanisms for each, r²SCAN+rVV10 was off by 0.33 eV on average (98% of their mean size), and too low in each. On the same structures the error was 0.26 eV (77%) in HSE06-D3(BJ), 0.21 eV (62%) in rev-vdW-DF2, 0.19 eV (57%) in RPBE. An apparent activation energy of sticking is only a rough measure of the saddle's energy from the gas. RPBE has no dispersion term, so can put a state that dispersion binds, as it does a large adsorbed molecule, far too high. The methods' agreement is therefore also counted without it."], "members": [{"member": "the crystal's own, at the two atoms of one dimer (bare Si and bare Si)", "note": "Its own record lists a doubt. In its lowest product a fragment is also bonded to a further atom of the surface, and other members may have missed such a form.", "r²SCAN+rVV10": 0.08, "HSE06-D3(BJ)": 0.08, "rev-vdW-DF2": 0.07, "RPBE": 0.08}, {"member": "with its top layer of Ge, at the two atoms of one dimer (bare Ge and bare Ge)", "note": "In its lowest product a fragment is also bonded to a further atom of the surface, and other members may have missed such a form.", "r²SCAN+rVV10": 0.12, "HSE06-D3(BJ)": 0.13, "rev-vdW-DF2": 0.16, "RPBE": 0.17}, {"member": "with its top three layers of Ge, at the two atoms of one dimer (bare Ge and bare Ge)", "note": "In its lowest product a fragment is also bonded to a further atom of the surface, and other members may have missed such a form.", "r²SCAN+rVV10": 0.13, "HSE06-D3(BJ)": 0.14, "rev-vdW-DF2": 0.19, "RPBE": 0.2}, {"member": "with its top two layers of Ge, at the two atoms of one dimer (bare Ge and bare Ge)", "note": "In its lowest product a fragment is also bonded to a further atom of the surface, and other members may have missed such a form.", "r²SCAN+rVV10": 0.13, "HSE06-D3(BJ)": 0.13, "rev-vdW-DF2": 0.18, "RPBE": 0.2}], "agreement": {"margin": 0.03, "all methods but RPBE": {"on_each_member's_sign": {"agree": 4, "disagree": 0}, "on_each_pair's_order": {"agree": 3, "disagree": 0, "too_close_to_tell": 3}}, "all methods": {"on_each_member's_sign": {"agree": 4, "disagree": 0}, "on_each_pair's_order": {"agree": 3, "disagree": 0, "too_close_to_tell": 3}}, "HSE06-D3(BJ) against r²SCAN+rVV10": {"on_each_member's_sign": {"agree": 4, "disagree": 0}, "on_each_pair's_order": {"agree": 3, "disagree": 0, "too_close_to_tell": 3}, "mean_difference": 0.005, "mean_absolute_difference_as_percent_of_the_mean_size": 4.3, "mean_absolute_difference_in_changes_between_members_as_percent_of_their_mean_size": null}, "rev-vdW-DF2 against r²SCAN+rVV10": {"on_each_member's_sign": {"agree": 4, "disagree": 0}, "on_each_pair's_order": {"agree": 3, "disagree": 0, "too_close_to_tell": 3}, "mean_difference": 0.035, "mean_absolute_difference_as_percent_of_the_mean_size": 34.8, "mean_absolute_difference_in_changes_between_members_as_percent_of_their_mean_size": null}, "RPBE against r²SCAN+rVV10": {"on_each_member's_sign": {"agree": 4, "disagree": 0}, "on_each_pair's_order": {"agree": 3, "disagree": 0, "too_close_to_tell": 3}, "mean_difference": 0.0475, "mean_absolute_difference_as_percent_of_the_mean_size": 41.3, "mean_absolute_difference_in_changes_between_members_as_percent_of_their_mean_size": null}}}, {"quantity": "the saddle's energy from the gas, in eV", "methods_and_checks": ["Plane-wave PAW DFT on slabs in the DFT code, with no zero-point terms. A learned potential proposed the structures, r²SCAN+rVV10 converged them, and any other method is a single point on those. This sort of step missed our check against measurements. Against 3 measured activation energies of hydrides' and HCl's sticking on Si(001) and Ge(001), with zero-point terms added and the lowest of our mechanisms for each, r²SCAN+rVV10 was off by 0.33 eV on average (98% of their mean size), and too low in each. On the same structures the error was 0.26 eV (77%) in HSE06-D3(BJ), 0.21 eV (62%) in rev-vdW-DF2, 0.19 eV (57%) in RPBE. An apparent activation energy of sticking is only a rough measure of the saddle's energy from the gas. RPBE has no dispersion term, so can put a state that dispersion binds, as it does a large adsorbed molecule, far too high. The methods' agreement is therefore also counted without it."], "members": [{"member": "the crystal's own, at the two atoms of one dimer (bare Si and bare Si)", "note": "Its own record lists a doubt. In its lowest product a fragment is also bonded to a further atom of the surface, and other members may have missed such a form.", "r²SCAN+rVV10": -2.11, "HSE06-D3(BJ)": -2.06, "rev-vdW-DF2": -1.88, "RPBE": -1.56}, {"member": "with its top layer of Ge, at the two atoms of one dimer (bare Ge and bare Ge)", "note": "In its lowest product a fragment is also bonded to a further atom of the surface, and other members may have missed such a form.", "r²SCAN+rVV10": -1.39, "HSE06-D3(BJ)": -1.36, "rev-vdW-DF2": -1.11, "RPBE": -0.77}, {"member": "with its top three layers of Ge, at the two atoms of one dimer (bare Ge and bare Ge)", "note": "In its lowest product a fragment is also bonded to a further atom of the surface, and other members may have missed such a form.", "r²SCAN+rVV10": -1.31, "HSE06-D3(BJ)": -1.28, "rev-vdW-DF2": -0.98, "RPBE": -0.64}, {"member": "with its top two layers of Ge, at the two atoms of one dimer (bare Ge and bare Ge)", "note": "In its lowest product a fragment is also bonded to a further atom of the surface, and other members may have missed such a form.", "r²SCAN+rVV10": -1.31, "HSE06-D3(BJ)": -1.27, "rev-vdW-DF2": -0.98, "RPBE": -0.64}], "agreement": {"margin": 0.03, "all methods but RPBE": {"on_each_member's_sign": {"agree": 4, "disagree": 0}, "on_each_pair's_order": {"agree": 5, "disagree": 0, "too_close_to_tell": 1}}, "all methods": {"on_each_member's_sign": {"agree": 4, "disagree": 0}, "on_each_pair's_order": {"agree": 5, "disagree": 0, "too_close_to_tell": 1}}, "HSE06-D3(BJ) against r²SCAN+rVV10": {"on_each_member's_sign": {"agree": 4, "disagree": 0}, "on_each_pair's_order": {"agree": 5, "disagree": 0, "too_close_to_tell": 1}, "mean_difference": 0.0375, "mean_absolute_difference_as_percent_of_the_mean_size": 2.5, "mean_absolute_difference_in_changes_between_members_as_percent_of_their_mean_size": 2.8}, "rev-vdW-DF2 against r²SCAN+rVV10": {"on_each_member's_sign": {"agree": 4, "disagree": 0}, "on_each_pair's_order": {"agree": 5, "disagree": 0, "too_close_to_tell": 1}, "mean_difference": 0.292, "mean_absolute_difference_as_percent_of_the_mean_size": 19.1, "mean_absolute_difference_in_changes_between_members_as_percent_of_their_mean_size": 14.1}, "RPBE against r²SCAN+rVV10": {"on_each_member's_sign": {"agree": 4, "disagree": 0}, "on_each_pair's_order": {"agree": 5, "disagree": 0, "too_close_to_tell": 1}, "mean_difference": 0.627, "mean_absolute_difference_as_percent_of_the_mean_size": 41.0, "mean_absolute_difference_in_changes_between_members_as_percent_of_their_mean_size": 16.5}}}, {"quantity": "the adsorption energy, in eV", "methods_and_checks": ["Plane-wave PAW DFT on slabs in the DFT code, with no zero-point terms. A learned potential proposed the structures, r²SCAN+rVV10 converged them, and any other method is a single point on those. This sort of step missed our check against measurements. Against 3 measured activation energies of hydrides' and HCl's sticking on Si(001) and Ge(001), with zero-point terms added and the lowest of our mechanisms for each, r²SCAN+rVV10 was off by 0.33 eV on average (98% of their mean size), and too low in each. On the same structures the error was 0.26 eV (77%) in HSE06-D3(BJ), 0.21 eV (62%) in rev-vdW-DF2, 0.19 eV (57%) in RPBE. An apparent activation energy of sticking is only a rough measure of the saddle's energy from the gas. RPBE has no dispersion term, so can put a state that dispersion binds, as it does a large adsorbed molecule, far too high. The methods' agreement is therefore also counted without it."], "members": [{"member": "the crystal's own, at the two atoms of one dimer (bare Si and bare Si)", "note": "Its own record lists a doubt. In its lowest product a fragment is also bonded to a further atom of the surface, and other members may have missed such a form.", "r²SCAN+rVV10": -2.19, "HSE06-D3(BJ)": -2.14, "rev-vdW-DF2": -1.95, "RPBE": -1.64}, {"member": "with its top layer of Ge, at the two atoms of one dimer (bare Ge and bare Ge)", "note": "In its lowest product a fragment is also bonded to a further atom of the surface, and other members may have missed such a form.", "r²SCAN+rVV10": -1.52, "HSE06-D3(BJ)": -1.5, "rev-vdW-DF2": -1.27, "RPBE": -0.93}, {"member": "with its top three layers of Ge, at the two atoms of one dimer (bare Ge and bare Ge)", "note": "In its lowest product a fragment is also bonded to a further atom of the surface, and other members may have missed such a form.", "r²SCAN+rVV10": -1.44, "HSE06-D3(BJ)": -1.41, "rev-vdW-DF2": -1.16, "RPBE": -0.84}, {"member": "with its top two layers of Ge, at the two atoms of one dimer (bare Ge and bare Ge)", "note": "In its lowest product a fragment is also bonded to a further atom of the surface, and other members may have missed such a form.", "r²SCAN+rVV10": -1.43, "HSE06-D3(BJ)": -1.4, "rev-vdW-DF2": -1.17, "RPBE": -0.84}], "agreement": {"margin": 0.03, "all methods but RPBE": {"on_each_member's_sign": {"agree": 4, "disagree": 0}, "on_each_pair's_order": {"agree": 5, "disagree": 0, "too_close_to_tell": 1}}, "all methods": {"on_each_member's_sign": {"agree": 4, "disagree": 0}, "on_each_pair's_order": {"agree": 5, "disagree": 0, "too_close_to_tell": 1}}, "HSE06-D3(BJ) against r²SCAN+rVV10": {"on_each_member's_sign": {"agree": 4, "disagree": 0}, "on_each_pair's_order": {"agree": 5, "disagree": 0, "too_close_to_tell": 1}, "mean_difference": 0.0325, "mean_absolute_difference_as_percent_of_the_mean_size": 2.0, "mean_absolute_difference_in_changes_between_members_as_percent_of_their_mean_size": 3.8}, "rev-vdW-DF2 against r²SCAN+rVV10": {"on_each_member's_sign": {"agree": 4, "disagree": 0}, "on_each_pair's_order": {"agree": 5, "disagree": 0, "too_close_to_tell": 1}, "mean_difference": 0.258, "mean_absolute_difference_as_percent_of_the_mean_size": 15.7, "mean_absolute_difference_in_changes_between_members_as_percent_of_their_mean_size": 5.5}, "RPBE against r²SCAN+rVV10": {"on_each_member's_sign": {"agree": 4, "disagree": 0}, "on_each_pair's_order": {"agree": 5, "disagree": 0, "too_close_to_tell": 1}, "mean_difference": 0.583, "mean_absolute_difference_as_percent_of_the_mean_size": 35.4, "mean_absolute_difference_in_changes_between_members_as_percent_of_their_mean_size": 6.4}}}, {"quantity": "the reaction energy, in eV", "methods_and_checks": ["Plane-wave PAW DFT on slabs in the DFT code, with no zero-point terms. A learned potential proposed the structures, r²SCAN+rVV10 converged them, and any other method is a single point on those. This sort of step missed our check against measurements. Against 3 measured activation energies of hydrides' and HCl's sticking on Si(001) and Ge(001), with zero-point terms added and the lowest of our mechanisms for each, r²SCAN+rVV10 was off by 0.33 eV on average (98% of their mean size), and too low in each. On the same structures the error was 0.26 eV (77%) in HSE06-D3(BJ), 0.21 eV (62%) in rev-vdW-DF2, 0.19 eV (57%) in RPBE. An apparent activation energy of sticking is only a rough measure of the saddle's energy from the gas. RPBE has no dispersion term, so can put a state that dispersion binds, as it does a large adsorbed molecule, far too high. The methods' agreement is therefore also counted without it."], "members": [{"member": "the crystal's own, at the two atoms of one dimer (bare Si and bare Si)", "note": "Its own record lists a doubt. In its lowest product a fragment is also bonded to a further atom of the surface, and other members may have missed such a form.", "r²SCAN+rVV10": -2.48, "HSE06-D3(BJ)": -2.36, "rev-vdW-DF2": -2.23, "RPBE": -1.83}, {"member": "with its top layer of Ge, at the two atoms of one dimer (bare Ge and bare Ge)", "note": "In its lowest product a fragment is also bonded to a further atom of the surface, and other members may have missed such a form.", "r²SCAN+rVV10": -1.82, "HSE06-D3(BJ)": -1.77, "rev-vdW-DF2": -1.56, "RPBE": -1.14}, {"member": "with its top three layers of Ge, at the two atoms of one dimer (bare Ge and bare Ge)", "note": "In its lowest product a fragment is also bonded to a further atom of the surface, and other members may have missed such a form.", "r²SCAN+rVV10": -1.67, "HSE06-D3(BJ)": -1.63, "rev-vdW-DF2": -1.35, "RPBE": -0.94}, {"member": "with its top two layers of Ge, at the two atoms of one dimer (bare Ge and bare Ge)", "note": "In its lowest product a fragment is also bonded to a further atom of the surface, and other members may have missed such a form.", "r²SCAN+rVV10": -1.7, "HSE06-D3(BJ)": -1.65, "rev-vdW-DF2": -1.39, "RPBE": -0.97}], "agreement": {"margin": 0.03, "all methods but RPBE": {"on_each_member's_sign": {"agree": 4, "disagree": 0}, "on_each_pair's_order": {"agree": 5, "disagree": 0, "too_close_to_tell": 1}}, "all methods": {"on_each_member's_sign": {"agree": 4, "disagree": 0}, "on_each_pair's_order": {"agree": 5, "disagree": 0, "too_close_to_tell": 1}}, "HSE06-D3(BJ) against r²SCAN+rVV10": {"on_each_member's_sign": {"agree": 4, "disagree": 0}, "on_each_pair's_order": {"agree": 5, "disagree": 0, "too_close_to_tell": 1}, "mean_difference": 0.065, "mean_absolute_difference_as_percent_of_the_mean_size": 3.4, "mean_absolute_difference_in_changes_between_members_as_percent_of_their_mean_size": 9.4}, "rev-vdW-DF2 against r²SCAN+rVV10": {"on_each_member's_sign": {"agree": 4, "disagree": 0}, "on_each_pair's_order": {"agree": 5, "disagree": 0, "too_close_to_tell": 1}, "mean_difference": 0.285, "mean_absolute_difference_as_percent_of_the_mean_size": 14.9, "mean_absolute_difference_in_changes_between_members_as_percent_of_their_mean_size": 10.2}, "RPBE against r²SCAN+rVV10": {"on_each_member's_sign": {"agree": 4, "disagree": 0}, "on_each_pair's_order": {"agree": 5, "disagree": 0, "too_close_to_tell": 1}, "mean_difference": 0.698, "mean_absolute_difference_as_percent_of_the_mean_size": 36.4, "mean_absolute_difference_in_changes_between_members_as_percent_of_their_mean_size": 11.4}}}]}